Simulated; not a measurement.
{"material": "amorphous Y₂₉Hf₂₈Al₂₅La₁₈ oxide", "nominal_atomic_percent": {"Al": 9.47, "Hf": 10.61, "La": 6.82, "O": 62.12, "Y": 10.98}, "how_its_cells_were_made": "The learned potential PET-MAD-S 1.6 cooled 6 melts of about 102 atoms (starting temperature 4200 to 4400 K) at 92 to 98 K/ps, with its pressure corrected to DFT's, to 45% of their starting temperature, and then to 300 K in a few ps. VASP, in r²SCAN+rVV10 without spin, then relaxed each glass's atoms and volume at 0 K. Springs kept the hot anions from pairing. So fast a quench leaves more disorder than a real glass has, and the composition may really crystallise or unmix.", "cell": "Number 1 of 6. One cell's values scatter about the glass's.", "atoms_in_the_cell": {"Al": 10, "Hf": 11, "La": 7, "O": 64, "Y": 11}, "structure": {"method": "A learned potential's quench, last relaxed in r²SCAN+rVV10 by our DFT code.", "cubic_cell_side_angstrom": 11.057, "positions_angstrom": {"Al": [[8.66, 9.08, 8.76], [5.29, 3.0, 6.02], [4.64, 3.6, 2.84], [0.79, 7.44, 3.8], [5.98, 9.01, 4.05], [8.74, 1.18, 9.23], [4.75, 10.89, 1.74], [8.91, 10.63, 0.43], [2.85, 6.53, 7.92], [7.23, 2.69, 3.94]], "Hf": [[8.56, 6.02, 10.56], [1.07, 10.75, 1.5], [3.64, 9.13, 6.54], [6.43, 8.17, 0.68], [3.44, 1.07, 7.93], [10.31, 1.4, 4.12], [1.32, 3.31, 2.48], [8.53, 2.9, 1.25], [9.61, 5.17, 3.92], [6.33, 3.7, 9.22], [5.94, 7.39, 8.53]], "La": [[1.05, 3.15, 6.52], [0.51, 7.11, 0.61], [7.84, 0.08, 6.13], [11.01, 6.35, 8.01], [3.12, 0.86, 4.41], [5.9, 10.95, 9.83], [9.24, 8.89, 2.92]], "O": [[4.77, 8.28, 5.09], [2.27, 6.6, 9.59], [9.35, 1.98, 5.86], [4.74, 3.96, 10.43], [5.87, 7.87, 2.7], [6.36, 3.23, 2.49], [5.18, 10.45, 3.38], [2.03, 2.32, 8.76], [4.43, 10.99, 6.48], [7.64, 9.75, 1.28], [8.66, 4.68, 2.19], [3.42, 0.06, 9.77], [4.89, 9.52, 0.63], [10.48, 2.97, 1.14], [2.47, 9.74, 4.89], [4.47, 5.27, 2.36], [9.23, 7.31, 9.03], [2.06, 7.97, 7.23], [9.27, 7.45, 0.82], [6.15, 3.95, 7.19], [2.4, 7.01, 4.15], [1.22, 9.46, 10.93], [9.65, 10.06, 10.01], [7.82, 2.46, 8.48], [4.98, 7.24, 10.38], [1.96, 4.09, 0.64], [6.38, 1.83, 5.23], [0.07, 6.12, 2.89], [10.58, 4.09, 7.99], [4.6, 9.03, 8.43], [8.33, 6.81, 3.89], [7.91, 3.93, 10.69], [7.04, 5.68, 9.0], [10.5, 5.4, 10.37], [7.88, 4.15, 4.66], [4.98, 4.0, 4.58], [9.83, 10.6, 4.64], [6.91, 6.24, 0.78], [9.64, 5.64, 6.02], [5.22, 1.11, 0.7], [10.41, 1.56, 9.11], [7.27, 8.35, 7.4], [3.39, 2.49, 2.32], [10.11, 10.81, 1.69], [0.99, 1.32, 2.9], [0.91, 1.07, 5.45], [0.81, 8.8, 2.61], [2.18, 3.95, 4.18], [4.49, 6.55, 7.33], [10.75, 8.0, 5.01], [2.09, 5.26, 6.95], [9.8, 9.29, 7.29], [3.62, 2.47, 6.35], [1.33, 1.17, 0.16], [5.07, 1.89, 8.87], [8.5, 1.79, 3.09], [3.01, 10.65, 2.12], [2.85, 7.52, 1.12], [7.88, 10.87, 8.42], [8.22, 1.14, 10.97], [7.14, 8.66, 9.89], [10.76, 3.46, 3.94], [1.96, 10.65, 7.57], [7.55, 9.28, 4.7]], "Y": [[3.73, 5.64, 0.32], [3.46, 2.15, 10.94], [6.7, 5.65, 2.84], [3.41, 5.47, 5.15], [3.39, 8.52, 2.99], [3.27, 8.79, 10.29], [0.76, 11.03, 9.41], [0.29, 3.3, 10.13], [8.53, 3.78, 6.82], [8.7, 7.69, 5.94], [0.47, 9.9, 6.0]]}}, "density": {"method": "The volume that VASP's r²SCAN+rVV10 gave after the learned potential's quench.", "known_error": "It was 4% from the measured density (root mean square) in 45 oxide glasses and dense films.", "g_per_cm3": 6.4}, "thermal_conductivity": {"method": "Calculated by the harmonic theory of Allen and Feldman, in r²SCAN+rVV10 without spin, by our plane-wave PAW DFT code. That relaxed the cell's atoms again at its volume, to 0.003 eV/Å, and found its force constants by perturbation theory, at 500 eV and Γ. They were interpolated to 4×4×4 wavevectors, with the long-ranged forces of the Born charges. A mode's diffusivity sums its couplings to the others by the heat flux, and we gave that sum's delta function a Gaussian's standard deviation of 1.1 meV, which is four spacings of the lower half of the modes. The modes have Bose–Einstein statistics, and the structure is frozen at every temperature. Anharmonicity, the long free paths of sound waves, any electrons' heat and a film's interfaces are left out.", "known_error": "It usually reads low, and it failed its check on films. For about 55 bulk oxide glasses at room temperature, it gave a median 0.8 of the measured value, and 0.65 to 1.1 for eight in ten. About a quarter of those were measured as diffusivities, which we multiplied by our own heat capacities. For 19 oxide and nitride films the median was 0.8 too, but that range was 0.5 to 1.6, and it predicted the changes between one laboratory's films no better than assuming none. In–Zn and In–Ga–Zn oxides read 0.45 to 0.75, and no oxide of Hf or Zr could be checked. Other temperatures are nearly unchecked, and the cold values can be much lower still, as Si₃N₄'s was at 100 K.", "at_300_k_w_per_m_k": 0.818, "along_x_y_and_z_at_300_k_w_per_m_k": [0.822, 0.815, 0.816], "by_temperature_w_per_m_k": {"100 K": 0.401, "150 K": 0.561, "200 K": 0.677, "250 K": 0.76, "300 K": 0.818, "400 K": 0.89, "500 K": 0.93, "600 K": 0.954}}, "dielectric_response": {"method": "Perturbation theory in r²SCAN+rVV10 by our DFT code, on a shifted 2×2×2 mesh, with the ions' part from the harmonic modes at Γ. One soft mode can dominate that part in a cell.", "known_error": "These weren't themselves checked against measurements. In 356 oxide cells both constants were a median 2% above those of a method in VASP, whose static constant erred by about 25% against measured oxides. That one was 1.6 to 1.8 times too high for five of nine films with much La or Zr, and only 0.4 to 0.6 of the four highest measured constants, those of Nb₂O₅, SrTa₂O₆, LaLuO₃ and a bismuth borate.", "electronic_dielectric_constant": 3.92, "static_dielectric_constant": 20.1, "mean_born_charges_e": {"Al": 2.78, "Hf": 4.82, "La": 4.09, "O": -2.36, "Y": 3.77}}, "run_times": ["r²SCAN+rVV10 relaxation, perturbation theory with a field and Allen–Feldman sums in our DFT code (103 atoms): 671 s on 16 vCPUs (AMD EPYC)."]}